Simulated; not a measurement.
{"formula": "RbPu3F10", "space_group": "Fm-3m", "property": "magnetic ground state among collinear orders", "method": {"name": "r²SCAN", "program": "dft", "known_error": "On compounds of Ce, Yb and the actinides in our tests, it told rightly whether a magnet has a net moment or is an antiferromagnet in 29 of 41, and gave moments to 30 of 43 that have no magnetic order."}, "notes": ["The moments are spins alone, and a site's is that within a sphere whose radius is about 0.4 of its atom's shortest bond.", "A partly filled 5f shell has several states in r²SCAN, and a calculation can end in one that is up to 0.1 eV per atom above the lowest, with another gap and another ranking of the magnetic orders.", "The moments on plutonium are the spins alone, without the orbital moment, which opposes the spin and is usually as large or larger. The real moments on plutonium, and their order, may be quite different, or they may vanish. With five 5f electrons plutonium's real moment is about 1 μB at most, and with six it is zero, so a larger spin here doesn't mean a larger real moment.", "r²SCAN puts the filled 5f levels of plutonium too high and the empty ones too low, so the real gap may be much wider than r²SCAN's, as it was by 1.5 to 2 eV in our tests of three dioxides."], "caution": "Some of these results are doubtful; see the notes after them.", "structure": {"cell": {"a": 12.134}, "sites": [["Rb", "8c", 0.25, 0.25, 0.25], ["Pu", "24e", 0.2603, 0, 0], ["F", "32f", 0.3878, 0.3878, 0.3878], ["F", "48h", 0, 0.1667, 0.1667]], "relaxed_in": "r²SCAN", "starting_structure": "a calculated one from the Alexandria database"}, "values": {"magnetic_order": "ferrimagnetic", "kind_of_order_is_decided_in_this_method": true, "net_moment_μB_per_formula_unit": 10.0, "magnetisation_T": 0.52, "site_moments_μB": {"Pu": [4.39, -4.39]}, "list_of_orders_from_another_structure_or_filling": [{"order": "spins opposed in 2/3 of the Pu–Pu pairs at 4.10 Å, half at 4.50 Å and none at 5.80 Å", "energy_meV_per_magnetic_atom": -87}, {"order": "spins opposed in half of the Pu–Pu pairs at 4.10 Å, none at 4.50 Å and all at 5.80 Å", "energy_meV_per_magnetic_atom": -84}, {"order": "spins opposed in half of the Pu–Pu pairs at 4.10 Å, half at 4.50 Å and 2/3 at 5.80 Å", "energy_meV_per_magnetic_atom": -83}, {"order": "spins opposed in half of the Pu–Pu pairs at 4.10 Å, half at 4.50 Å and all at 5.80 Å", "energy_meV_per_magnetic_atom": -82}, {"order": "the ground state's order (spins opposed in 1/3 of the Pu–Pu pairs at 4.10 Å, 1/3 at 4.50 Å and 1/3 at 5.80 Å)", "energy_meV_per_magnetic_atom": -60}, {"order": "parallel spins", "energy_meV_per_magnetic_atom": 0}]}, "ground_state": {"method": "r²SCAN", "program": "dft", "energy_above_hull_meV_per_atom": 43}, "notes_on_the_results": {"notes": ["By their coarse meshes of k-points, the list's energies can be several meV off.", "Spins are opposed in 1/3 of the Pu–Pu pairs at 4.11 Å and in 1/3 at 4.47 Å. The pairs that F bridges at over 140° are Pu–F–Pu at 4.47 Å (149°), 1/3 opposed.", "This is the lowest state found from 12 collinear starts. The list's distances and energies, per Pu, are from rougher runs with fewer k-points, on the structure to which parallel spins first relaxed. With the full k-points, this state lies 11.0 meV per Pu below parallel spins. The order that is lowest in the list ends 11.0 meV per Pu above this one. The list leaves out further states, from −81 up.", "Parallel spins gain 100 meV per Pu by a distortion that changes the crystal's symmetry, to which an opposed order led, and the comparison allows for that. Much of that gain may come from another filling of the f orbitals, and not from the atoms' moves.", "A distortion to a lower symmetry shifts atoms by up to 0.09 Å, which is averaged out in the structure that is given.", "The list is from before parallel spins gained 100 meV per Pu, so its differences hold much of that gain, and aren't couplings of the spins.", "Its bands and formation energy have no values with spin–orbit coupling, since the further runs for that didn't find the crystal's gap again, even without the coupling.", "The sizes of their spin moments in μB with the coupling, and in brackets without it, are: Pu 4.23 (4.39), net 9.71 (10.00) per formula unit."]}}